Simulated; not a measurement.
{"formula": "SrTiO3", "space_group": "Pm-3m", "property": "the elastic constants, and the bulk, shear and Young's moduli", "method": {"name": "small strains, starting from the crystal as relaxed in LAK", "program": "VASP 6.6.1", "run_in": "LAK", "as_run": ["VASP strained the relaxed crystal, in LAK."], "in_general": "The cell is strained slightly along each independent direction, its atoms are relaxed, and the elastic constants are read from the stresses, in the ground state's own method and magnetic order. The moduli are Hill's means for a dense polycrystal at 0 K. They say how a perfect crystal gives at first, and nothing of when it yields or breaks. Our DFT code, VASP or ABINIT gives the forces and stresses, and our own scripts fit the constants to them. Outside our DFT code they also relax the atoms, and they correct VASP's stress for its cutoff."}, "notes": ["VASP strained the relaxed crystal, in LAK."], "structure": {"cell": {"a": 3.935}, "sites": [["Sr", "1a", 0, 0, 0], ["Ti", "1b", 0.5, 0.5, 0.5], ["O", "3c", 0, 0.5, 0.5]], "relaxed_in": "LAK", "starting_structure": "a measured one from the Crystallography Open Database"}, "values": {"bulk_modulus_in_GPa": 187, "shear_modulus_in_GPa": 120, "Young's_modulus_in_GPa": 297}, "notes_on_the_results": {"notes": ["Elastic constants in GPa (atoms relaxed under strains of about 1%): C₁₁ = 341, C₁₂ = 110, C₄₄ = 123.", "A polycrystal, by Hill's mean: bulk modulus 187 GPa, shear modulus 120 GPa, Young's modulus 297 GPa, Poisson's ratio 0.24."]}, "run_times": {"this_calculation": ["The learned potential PET-OMat, finite-difference Hessian to precondition DFT's relaxation, 2 runs (5 atoms): 1 s each on 4 vCPUs (AMD EPYC).", "VASP, LAK relaxation in a fixed cell for the elastic constants, 2 runs (5 atoms, 500 k-points, 1 step): 33 to 44 s each on 16 vCPUs.", "Together these used 21 vCPU-minutes."]}}